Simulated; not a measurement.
{"formula": "CsDyCdSe3", "space_group": "Cmcm", "property": "an insulator's quasiparticle gap, as photoemission measures it", "method": {"name": "G₀W₀, starting from the crystal as relaxed in r²SCAN+rVV10", "program": "dft", "settings": {"start": "PBE"}, "as_run": ["G₀W₀ from PBE, by the DFT code, on the structure that r²SCAN+rVV10 relaxed in the DFT code, with the screening's full dependence on frequency and without spin–orbit coupling or phonons."], "by_quantity": ["band gap, least direct gap: G₀W₀ from PBE"], "in_general": "One step of many-body perturbation theory corrects a starting functional's band edges for screened exchange and correlation. Excitons, phonons and spin–orbit coupling, which usually lower absorption edges, are left out. Started from r²SCAN it averaged 0.1 eV above 24 simple solids' measured gaps, and started from HSE06 0.3, scattering by 0.2. From r²SCAN, shallow filled d levels left gaps too narrow, by 1.4 eV in CuCl and 0.5 in ZnO, probably partly because our basis is incomplete. The DFT code calculates the quasiparticle levels. Our own scripts extrapolate them in plane waves and k-points, interpolate the corrections onto the crystal's denser bands, and for heavy atoms may estimate spin–orbit coupling from its effect in r²SCAN.", "caveats": ["One step of GW depends on its start. From PBE it usually leaves gaps too narrow, most with shallow filled d levels, or where it more than doubles PBE's gap.", "Our PAW files hold the 4f electrons of Dy in the core, as those of a trivalent ion, so its 4f moments and levels are left out unless a method treats that shell by name."]}, "notes": ["G₀W₀ from PBE, by the DFT code, on the structure that r²SCAN+rVV10 relaxed in the DFT code, with the screening's full dependence on frequency and without spin–orbit coupling or phonons.", "The 4f electrons of Dy are held in the core, so this is the gap between the other bands, and any 4f level inside it is missed. There is no harder PAW file with that core, so every run has the usual one for Dy."], "structure": {"cell": {"a": 4.239, "b": 15.825, "c": 11.058}, "sites": [["Cs", "4c", 0, 0.257, 0.25], ["Dy", "4a", 0, 0, 0], ["Cd", "4c", 0, 0.543, 0.25], ["Se", "4c", 0, 0.9407, 0.25], ["Se", "8f", 0, 0.3792, 0.5439]], "relaxed_in": "r²SCAN+rVV10", "starting_structure": "a measured one from the Crystallography Open Database"}, "values": {"band_gap_by_G₀W₀_from_PBE_in_eV": 3.42, "least_direct_gap_by_G₀W₀_from_PBE_in_eV": 3.42, "excess_of_the_least_direct_gap_over_the_band_gap_by_G₀W₀_from_PBE_in_eV": 0}, "notes_on_the_results": {"notes": ["Band gap by G₀W₀: 3.42 eV, direct, at Γ. In r²SCAN+rVV10 the conduction-band bottom lies elsewhere, at the zone-boundary point k = (0, 1, 0). G₀W₀ puts the band there 0.29 eV above its own bottom. Here k is in the reciprocal axes of the conventional cell.", "In PBE, G₀W₀'s two edge states lie 2.17 eV apart. With bare exact exchange in place of PBE's exchange and correlation they would lie 8.6 eV apart, so screening takes back 5.2 eV. The quasiparticles' weights Z are 0.77 at the top and 0.80 at the bottom.", "Convergence: 20 k-points, with the screening and the empty bands cut off at 100 eV, give an unconverged 3.26 eV. Extrapolating the mesh, from 10 and 20 points, changes that by +0.03 eV. Extrapolating the basis, by runs with harder PAW files and cutoffs of up to 260 eV on a coarser mesh, and by a remainder that is fitted to higher cutoffs in small cells, changes it by +0.13 eV. The numerical error is about ±0.06 eV, mostly from the basis."], "on_the_method": {"caveats": ["The numerical error is about ±0.06 eV, mostly from the basis."], "uncertainty_of_the_calculation": {"band gap": "0.06 eV"}}}, "run_times": {"this_calculation": ["G₀W₀@PBE quasiparticle energies with their ground state, 3 runs (12 atoms): from 2.5 min (4 k-points, 930 bands, 100 eV screening cutoff) to 10 min (10 k-points, 930 bands, 100 eV screening cutoff) on 4 vCPUs (AMD EPYC), summing to 17 min.", "G₀W₀@PBE quasiparticle energies with their ground state, 2 runs (12 atoms): 7.8 min (4 k-points, 1,873 bands, 165 eV screening cutoff) and 11 min (20 k-points, 930 bands, 100 eV screening cutoff) on 16 vCPUs (Intel Xeon).", "G₀W₀@PBE quasiparticle energies with their ground state (12 atoms, 4 k-points, 3,619 bands, 260 eV screening cutoff): 15 min on 60 vCPUs (AMD EPYC).", "r²SCAN+rVV10 single point with band energies (12 atoms, 24 k-points, bands at 8 k-points): 10 s on 4 vCPUs (AMD EPYC).", "Together these used 21 vCPU-hours."]}}